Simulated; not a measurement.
{"formula": "LiV2O3(PO4)", "space_group": "P2_1", "property": "orbital make-up of the electronic states", "method": {"name": "r²SCAN+U (U = 1 eV on V), with Löwdin's projections of the states", "program": "our DFT code", "known_error": "In our tests on eleven compounds of Cr to Ni, VASP's U, which acts on other orbitals than our DFT code's, gave the d states 1 to 9 points more of the valence edge, in one made the lowest empty state another band's, and moved the d states' centre up by up to 0.4 eV and the anion's p down by up to 0.6 in the five where those were compared, while another choice of orbitals often changes a share by 10 to 60% of itself."}, "notes": ["Our DFT code projects the states on free atoms' orbitals, made orthogonal by Löwdin's method, and our own script averages over energy, so counts and shares are approximate.", "A shell's centre is the mean energy of the middle 80% of its filled states, over all its element's atoms, and its marks are the means around their 10% and 90% points. Its count includes its share of the bonds, so a formally empty shell has one too.", "What a shell has below the lowest energy that is counted, as in the 2s bands of N, O and F, is left out, so its count can be short.", "Energies are from the valence-band top, and states are counted down to −12 eV. A shell may have gaps between its marks, so its centre is a mean and needn't be a level. Weight in a distant band can pull a mark far out, and the centre too.", "The U lowers the filled states of the shell that it acts on and raises the empty ones, so these figures depend on its size.", "The shares of the highest filled and the lowest empty state are means over any states that are degenerate with them. Those within 0.3 eV can differ, since a flatter band nearby can outweigh that state.", "The rest of the states lies in shells that aren't named, such as most elements' outer s, or in no orbital, as between the atoms. Most metals' empty p shells aren't projected on, so their neighbours' counts and shares take in part of that weight.", "The remaining notes are on the crystal's structure and ground state.", "r²SCAN+U can choose the wrong magnetic order, or give one to a crystal that really has none.", "A U can give moments to a compound with one d electron that really has none, as it does the metal SrVO₃, and VO₂, whose ions really pair."], "caution": "The crystal's structure or ground state is in some doubt; see the notes after the results.", "values": {"filled_shells": {"V 3d": {"electrons_per_atom": 2.9, "centre_eV": -3.54, "lower_mark_eV": -6.3, "upper_mark_eV": -0.3}, "P 3p": {"electrons_per_atom": 1.0, "centre_eV": -6.74, "lower_mark_eV": -7.6, "upper_mark_eV": -3.8}, "O 2p": {"electrons_per_atom": 5.0, "centre_eV": -4.06, "lower_mark_eV": -7.2, "upper_mark_eV": -1.9}}, "shares_within_0.3_eV_of_the_valence_band_top_percent": {"V 3d": 68, "O 2p": 29, "the rest": 2}, "shares_within_0.3_eV_of_the_conduction_band_bottom_percent": {"V 3d": 80, "O 2p": 18, "the rest": 2}, "shares_of_the_highest_filled_state_percent": {"V 3d": 62, "O 2p": 36, "the rest": 2}, "shares_of_the_lowest_empty_state_percent": {"V 3d": 82, "O 2p": 15, "the rest": 3}, "other_spins_edge_below_the_valence_band_top_eV": 1.49, "other_spins_edge_above_the_conduction_band_bottom_eV": 0.89, "top_and_bottom_have_opposite_spins": false}, "structure": {"cell": {"a": 4.9, "b": 9.771, "c": 4.929, "beta": 97.78}, "sites": [["Li", "2a", 0.1786, 0, 0.0395], ["V", "2a", 0.3484, 0.7158, 0.8594], ["V", "2a", 0.3758, 0.5241, 0.3738], ["P", "2a", 0.089, 0.2687, 0.6836], ["O", "2a", 0.0759, 0.8149, 0.0921], ["O", "2a", 0.0896, 0.6724, 0.5203], ["O", "2a", 0.1593, 0.394, 0.524], ["O", "2a", 0.1993, 0.5646, 0.0527], ["O", "2a", 0.3497, 0.1872, 0.8059], ["O", "2a", 0.4178, 0.8806, 0.7668], ["O", "2a", 0.4409, 0.0907, 0.3122]], "relaxed_in": "r²SCAN+U (U = 1 eV on V)", "starting_structure": "a calculated one from the Alexandria database"}, "ground_state": {"method": "r²SCAN+U", "program": "our DFT code", "energy_above_hull_meV_per_atom": 65, "magnetic_order": "ferromagnetic", "kind_of_order_is_decided_in_this_method": false}, "notes_on_the_results": {"notes": ["The remaining notes are on the crystal's structure and ground state.", "The magnetic order is undecided, since the lowest states are too close to rank with confidence.", "The gap depends on the order: in r²SCAN+U and on the same k-points, another state, with opposed spins and no net moment, has a gap that is 0.13 eV wider.", "The electrons with a U may settle in several states, and this is the lowest that a search found in this cell."]}, "run_times": {"this_property": ["Our DFT code, r²SCAN+U single point with density of states (22 atoms, 75 k-points, 864-point k-mesh for the density of states, spin-polarised): 3.1 min on 16 vCPUs (Intel Xeon)."]}}